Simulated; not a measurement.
{"property": "core-level binding energies and their shifts (XPS)", "surface": "hydroxylated monoclinic ZrO₂(-111), with 4.5 bridging OH per nm²", "species": "NF3 (nitrogen trifluoride), after a reaction on the surface. It is split into NO (with O from the slab, with no bond to the surface) and 3 × F (bonded to the surface's Zr). Within the adsorbate 3 F–N bonds opened. Within the slab 3 Zr–O bonds opened and 1 Zr–O bond formed.", "structure_from": "r²SCAN+rVV10 in our DFT code relaxed it, after a search with a learned potential. That search was for the whole adsorbate and met this product on the way, so other products may lie lower, and the barrier to it wasn't calculated. In that functional it lies at -5.49 eV from the clean slab and the free adsorbate.", "series": ["Core levels of the products of the adsorption of fluorinating gases on hydroxylated monoclinic ZrO₂(-111), with 4.5 bridging OH per nm², changing the gas", "Core levels of the products of the adsorption of the compounds MF3 on hydroxylated monoclinic ZrO₂(-111), with 4.5 bridging OH per nm², changing the central atom M", "Core levels of the products of the adsorption of NF3 on hydroxylated crystalline oxides, changing the oxide", "Core levels of the products of the adsorption of NF3 on monoclinic ZrO₂(-111), changing how the surface is ended"], "slab": "The slab was cut from the bulk crystal, with 3 trilayers, of which the lowest is held. Water was split on it, at places that were sought with the learned potential PET-MAD and ranked in r²SCAN+rVV10. Its back has the same ending, which is held too. Here its cell has 12 H, 78 O, 36 Zr, N and 3 F in all, on 1.33 nm², which makes 0.75 of the added species per nm². Every OH bridges two Zr, whereas half of those on the like face of HfO₂ are terminal, so the two differ in their sites as well as their cation.", "definition": "A binding energy is the energy that takes one electron out of that atom's core shell, with the other electrons relaxed and the nuclei held, as in the main line of an X-ray photoelectron spectrum (XPS). It counts from the clean face's vacuum level, with the substrate's own lines held where they are on the clean face, as spectra are aligned in practice. A measured spectrum counts from the sample's Fermi level, and so lies several eV lower, so it's the distances between the lines here, the substrate's included, that compare with one. A shift is this line less the other, so that a positive one is a higher binding energy. Its initial-state part is the change in the depth of the shell's Kohn–Sham level without a hole, and its final-state part is the rest, which is negative where the hole is better screened. Satellites, multiplets and vibrations are left out.", "method": "Plane-wave PAW DFT in VASP 6.6.1, in r²SCAN, HSE06 and PBEsol, all on that one structure, with a cutoff of 450 eV, real-space projectors, Gaussian smearing of 0.05 eV, the Γ point, and the Coulomb kernel cut off across the vacuum. The PAW files are H, O, Zr_sv, N_GW and F. Each energy is the difference of two self-consistent total energies, with and without the hole (ΔSCF). The hole is spherical and has no spin, and the rest of the core is frozen. The runs have no spin. The electron leaves the slab. Our own classical correction turns the thin slab, with a hole in every cell, into a thick solid with one hole. It treats the hole as a charge in a layered dielectric (after Komsa and Pasquarello, Phys. Rev. Lett. 110, 095505, 2013), whose permittivity is the slab's own answer to a field in r²SCAN. With a hole the bands' fillings are held, with few or no empty bands, so VASP's warnings of too few bands and of their order are expected. The energy is minimised until a step gains under 3 meV, or for at most 16 steps (twice, if those still gain over 30), in PBEsol from the ground state's orbitals, and then in each other functional from the last one's. That aims at the state which grows out of the ground state, though where the hole pulls an empty level down, electrons can drift into it. Charges are Bader's, from critic2, and count the hole's own. They're only a rough guide to a shift, since a hole makes its atom's basin swell, and the border between two atoms of one element moves easily. So a species' gain of Bader electrons overstates what the hole draws from the slab, most of all where its atom is bonded to the surface. A bond here is a distance within about 0.4 Å of the sum of two covalent radii.", "scale": "The calculation gives only differences, so each functional is made to match one measured line of each element, which no shift depends on: F 1s at 694.31 eV in HF gas (as given by Beach, 1985); N 1s at 405.52 eV in NH3 gas (as given by Jana and Herbert, 2023); Zr 3d5/2 at 178.8 eV from the Fermi level in zirconium (as given by the X-Ray Data Booklet), with HSE06 made to match r²SCAN on ZrCl4 gas instead; O 1s at 539.9 eV in H2O gas (as given by Ozaki et al., 2016). ", "known_errors": "Our lab check was on OH, water and small molecules on oxides, half of them on TiO₂. r²SCAN missed 14 measured shifts between two lines of one element in one sample by 0.30 eV on average, or 11% of their mean size (HSE06 by 0.31 eV and PBEsol by 0.29 eV), and by 1.1 at most, and had the right sign in 14 of the 14 of 0.2 eV or more. It missed 4 distances between lines of unlike elements by 0.34 eV on average, or 0.16% (HSE06 by 0.26 eV and PBEsol by 0.53 eV), and by 0.5 at most. That met our own marks. It had no case like this one, with such a species on this sort of substrate, so these values' errors may be larger. A transition metal's own line in a compound is less sure: r²SCAN missed 6 measured shifts of Ti, Cr, Fe and Co between gases by 0.45 eV on average, or 18% (HSE06 by 0.30 eV). The scale of Zr is set in a metallic crystal, and carries over to other materials less well. On such scales r²SCAN's binding energies of gases were off from measurements by -0.1 to +0.1 eV for Sn, -1.2 to -0.3 eV for Ti, -1.1 to -0.3 eV for Cr, +0.3 to +0.4 eV for Fe and +0.2 to +0.9 eV for Co (at most 0.3%), and no other element was tested. A distance between such a line and another element's has that error too, and shifts between like compounds should be surer. On the molecules by which we chose the PAW files, r²SCAN's shifts differed on average from those of all-electron PySCF, whose whole core relaxes, by 0.03 eV for F (3%; 8 molecules; 0.01 eV in the final-state part alone), 0.04 eV for N (1%; 8 molecules; 0.02 eV in the final-state part alone), 0.05 eV for Zr (2%; 4 molecules; 0.05 eV in the final-state part alone) and 0.03 eV for O (2%; 8 molecules; 0.05 eV in the final-state part alone). In tests on a few insulators and semiconductors, a line moved by 0.03 eV on average and 0.16 at most with the holes twice as far apart, at the same coverage (21 holes, in PBEsol); by 0.03 eV on average and 0.10 at most with a thicker slab (9 holes, in PBEsol); by 0.01 eV on average and 0.08 at most with a finer k-mesh (15 holes, in PBEsol); by 0.03 eV on average and 0.13 at most with a cutoff of 600 eV and exact projectors (9 holes, in r²SCAN). Between our thin slabs of one compound, the distance of the substrate's own lines from each other varies by up to about 0.4 eV (0.7 in SrTiO₃). No shift of a surface species from a free molecule was checked against measurements, and such a one also has the error of the face's vacuum level. The lines are for this coverage, and include the field of the species in the other cells. In three PBEsol tests outside metals, a quarter of the coverage moved a line by 0.14 to 0.37 eV, or 14 to 27% of the species' change to the vacuum level. A line also depends on its structure: bonds 0.02 Å shorter moved one molecule's Hf 4f by 0.22 eV.", "substrate": {"about": "Its own lines are of a hole on one atom near the clean slab's middle, which is only 5 Å under its outermost atoms, moved by their initial-state shifts to the mean of that element's atoms there.", "binding_energy_eV": {"Zr 3d5/2": {"r²SCAN": 186.1, "HSE06": 186.12, "PBEsol": 185.78}, "O 1s": {"r²SCAN": 534.66, "HSE06": 534.63, "PBEsol": 534.83}}, "standard_deviation_of_those_atoms'_levels_in_r²SCAN_eV": {"Zr": 0.05, "O": 0.22}, "electronic_permittivity_in_the_slab's_middle_in_r²SCAN": 4.9, "change_of_the_vacuum_level_from_the_clean_face's_in_r²SCAN_eV": 0.0}, "lines": [{"line": "F 1s", "atom": "F1", "which_is": "F, bonded to Zr of the surface", "atoms_like_it_with_itself": 2, "bond_lengths_ang": {"surface Zr": [1.99]}, "height_over_the_clean_face's_outermost_heavy_atom_ang": 0.7, "binding_energy_eV": {"r²SCAN": 688.52, "HSE06": 688.49, "PBEsol": 688.57}, "shifts": [{"from": "free NF3's F bonded to N", "eV": {"r²SCAN": -6.28, "HSE06": -6.36, "PBEsol": -6.2}, "initial-state_part_in_r²SCAN_eV": -4.27, "final-state_part_in_r²SCAN_eV": -2.01}], "in_r²SCAN": {"bader_charge_without_and_with_the_hole_e": [-0.74, 0.01], "species'_gain_of_bader_electrons_with_the_hole": 0.22, "range_of_the_like_atoms'_initial-state_shifts_from_this_one_eV": [0.0, 0.1], "correction_for_the_hole's_images_already_included_eV": 2.44}}, {"line": "F 1s", "atom": "F2", "which_is": "F, bonded to Zr of the surface", "atoms_like_it_with_itself": 1, "bond_lengths_ang": {"surface Zr": [2.2]}, "height_over_the_clean_face's_outermost_heavy_atom_ang": 0.6, "doubt": "Its energy was slow to settle, probably as electrons drifted into a level that the hole pulls down. So every functional's value may include some or all of that transfer, and a measured line may be split, or lie higher. ", "binding_energy_eV": {"r²SCAN": 688.76, "HSE06": 688.74, "PBEsol": 688.82}, "shifts": [{"from": "free NF3's F bonded to N", "eV": {"r²SCAN": -6.04, "HSE06": -6.11, "PBEsol": -5.95}, "initial-state_part_in_r²SCAN_eV": -3.22, "final-state_part_in_r²SCAN_eV": -2.82}], "in_r²SCAN": {"bader_charge_without_and_with_the_hole_e": [-0.63, 0.0], "species'_gain_of_bader_electrons_with_the_hole": 0.39, "correction_for_the_hole's_images_already_included_eV": 2.44}}, {"line": "N 1s", "atom": "N3", "which_is": "N, bonded to O of the surface", "atoms_like_it_with_itself": 1, "bond_lengths_ang": {"surface O": [1.1]}, "height_over_the_clean_face's_outermost_heavy_atom_ang": 1.4, "binding_energy_eV": {"r²SCAN": null, "HSE06": null, "PBEsol": null}}, {"line": "Zr 3d5/2", "atom": "Zr4", "which_is": "surface Zr bonded to 6 O, and to F of the species", "atoms_like_it_with_itself": 3, "bond_lengths_ang": {"O": [2.05, 2.1, 2.13, 2.21, 2.27, 2.33], "species F": [2.0]}, "height_over_the_clean_face's_outermost_heavy_atom_ang": -1.7, "binding_energy_eV": {"r²SCAN": 186.36, "HSE06": 186.41, "PBEsol": 186.02}, "shifts": [{"from": "the substrate's own line", "eV": {"r²SCAN": 0.25, "HSE06": 0.28, "PBEsol": 0.24}, "initial-state_part_in_r²SCAN_eV": 0.01, "final-state_part_in_r²SCAN_eV": 0.24}], "in_r²SCAN": {"bader_charge_without_and_with_the_hole_e": [2.69, 2.76], "range_of_the_like_atoms'_initial-state_shifts_from_this_one_eV": [-0.02, 0.05], "correction_for_the_hole's_images_already_included_eV": 2.19}}, {"line": "O 1s", "atom": "O5", "which_is": "surface O bonded to N of the species", "atoms_like_it_with_itself": 1, "bond_lengths_ang": {"species N": [1.1]}, "height_over_the_clean_face's_outermost_heavy_atom_ang": 2.1, "binding_energy_eV": {"r²SCAN": null, "HSE06": null, "PBEsol": null}}, {"line": "O 1s", "atom": "O6", "which_is": "surface O bonded to H and 3 Zr", "atoms_like_it_with_itself": 1, "bond_lengths_ang": {"H": [0.97], "Zr": [2.25, 2.28, 2.33]}, "height_over_the_clean_face's_outermost_heavy_atom_ang": -1.0, "binding_energy_eV": {"r²SCAN": 536.35, "HSE06": 536.38, "PBEsol": 536.38}, "shifts": [{"from": "the substrate's own line", "eV": {"r²SCAN": 1.69, "HSE06": 1.75, "PBEsol": 1.55}, "initial-state_part_in_r²SCAN_eV": 0.69, "final-state_part_in_r²SCAN_eV": 1.0}], "in_r²SCAN": {"bader_charge_without_and_with_the_hole_e": [-1.37, -0.88], "correction_for_the_hole's_images_already_included_eV": 2.26}}], "agreement_of_the_functionals": {"shifts_whose_sign_they_agree_on": 4, "shifts_whose_sign_they_disagree_on": 0, "their_mean_span": "0.14 eV, or 4% of the shifts' mean size"}, "clean_face's_top_atoms'_binding_energies_in_r²SCAN_eV": ["O bonded to H and 2 Zr, 0.0 Å deep: 535.68", "O bonded to H and 2 Zr, 0.3 Å deep: 536.22", "Zr bonded to 7 O, 1.2 Å deep: 186.55", "O bonded to 3 Zr, 1.2 Å deep: 534.07", "Zr bonded to 6 O, 1.7 Å deep: 185.88", "O bonded to 4 Zr, 2.6 Å deep: 534.58", "Zr bonded to 7 O, 2.0 Å deep: 186.24", "O bonded to 3 Zr, 1.8 Å deep: 534.34", "O bonded to 3 Zr, 2.8 Å deep: 534.17"], "structure": {"about": "In Å, with z along the outward normal. The atoms with lines are numbered, and the rest of the species and the slab's nearest atoms follow.", "cell_ang": [[11.97, 0.0, 0.0], [-4.981, 11.115, 0.0], [0.0, 0.0, 23.0]], "atoms": ["F1 0.00 0.00 0.00", "F2 0.41 -3.72 -0.10", "N3 1.59 -2.45 0.69", "Zr4 -2.63 -1.48 -2.40", "O5 0.99 -1.88 1.40", "O6 -0.44 -1.86 -1.72", "F -2.65 -1.98 -0.46", "H -0.62 -1.91 -0.77", "Zr 0.49 0.21 -1.92", "O -4.58 -2.07 -2.29", "H -3.63 -3.81 -0.57", "O -3.67 0.35 -2.26", "O -2.07 -3.44 -3.03", "Zr 0.03 -4.00 -2.25", "O -1.30 0.11 -3.19", "O -2.94 -1.51 -4.65", "O 2.26 -0.96 -0.98", "H 3.63 -3.28 -0.37", "H 2.77 -0.37 -0.41", "O -0.61 2.03 -1.66", "O -1.27 -5.49 -1.63", "O 1.52 -0.72 -3.51", "O 2.00 -3.32 -2.48", "O 1.24 -5.75 -1.98", "O -4.16 -4.50 -1.00", "O 1.94 1.71 -1.91", "O 4.07 -4.06 -0.73", "Zr -5.70 -0.25 -2.39", "Zr -1.78 -3.35 -5.14", "Zr -2.42 1.97 -2.68", "Zr -1.61 0.04 -5.45"]}, "run_times": ["the ground state of a slab in VASP, in PBEsol and then r²SCAN and then HSE06, with its answer to a field (130 atoms): 2,839 s on 16 vCPUs (Intel Xeon).", "a core hole of a slab in VASP, in PBEsol and then r²SCAN and then HSE06, 6 runs (130 atoms): 1,716 to 3,801 s each on 16 vCPUs (AMD EPYC, Intel Xeon).", "a core hole of a slab in VASP, in r²SCAN and then HSE06, 2 runs (130 atoms): 2,461 to 3,777 s each on 16 vCPUs (AMD EPYC)."]}